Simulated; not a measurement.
{"formula": "CsTi3Si2O(PO4)6", "space_group": "C2/c", "property": "electric field gradients and quadrupole couplings", "method": {"name": "r²SCAN+U (U = 1.4 eV on Ti)", "program": "dft", "known_error": "In our tests on 74 crystals, none a known magnet or with a U, 83 quadrupole couplings lay typically 10% from the measured ones, but small ones can be far off, and in four salts with nearly degenerate d orbitals Fe's Mössbauer splittings were mostly 1.6 to 3 times too large."}, "notes": ["The gradients are for atoms at rest. Vzz is the tensor's principal value of largest size. A coupling is the size of eQVzz/h, for the isotope's tabulated quadrupole moment Q (Stone, IAEA, INDC(NDS)-0833, 2021). A site's number counts its element's sites in the structure's order.", "The gradients are those of the magnetic state, whose order, uneven filling of the orbitals or slight distortion can give a site a gradient or an asymmetry that the structure's symmetry forbids. Where it makes a site's atoms differ, the largest is given. An NQR line leaves out the hyperfine field of that order, which would split it.", "The remaining notes are on the crystal's structure and ground state.", "r²SCAN+U can choose the wrong magnetic order, or give one to a crystal that really has none.", "A U can give moments to a compound with one d electron that really has none, as it does the metal SrVO₃, and VO₂, whose ions really pair.", "With a U, an order of the d orbitals can distort a crystal far more than it really does."], "caution": "The crystal's structure or ground state is in some doubt; see the notes after the results.", "structure": {"cell": {"a": 8.218, "b": 14.246, "c": 17.65, "beta": 90.5}, "sites": [["Cs", "4e", 0, 0.3358, 0.25], ["Ti", "4e", 0, 0.6657, 0.25], ["Ti", "8f", 0.0004, 0.3332, 0.4808], ["Si", "8f", 0.0014, 0.0002, 0.5898], ["P", "8f", 0.1424, 0.4757, 0.6086], ["P", "8f", 0.1447, 0.1919, 0.6088], ["P", "8f", 0.2173, 0.1673, 0.1083], ["O", "4a", 0, 0, 0], ["O", "8f", 0.026, 0.2224, 0.5463], ["O", "8f", 0.0384, 0.4411, 0.0826], ["O", "8f", 0.0683, 0.0991, 0.122], ["O", "8f", 0.0861, 0.4412, 0.6841], ["O", "8f", 0.1177, 0.0829, 0.6218], ["O", "8f", 0.1213, 0.2377, 0.6841], ["O", "8f", 0.1445, 0.2612, 0.0839], ["O", "8f", 0.1542, 0.4014, 0.5464], ["O", "8f", 0.1789, 0.298, 0.417], ["O", "8f", 0.1791, 0.3758, 0.9539], ["O", "8f", 0.1801, 0.0163, 0.878], ["O", "8f", 0.1988, 0.3229, 0.8161]], "relaxed_in": "r²SCAN+U (U = 1.4 eV on Ti)", "starting_structure": "a measured one from the Crystallography Open Database"}, "values": {"sites": {"Cs": {"Vzz_1e21_V_per_m2": -4.31, "asymmetry": 0.08, "isotope": "133Cs", "quadrupole_coupling_size_MHz": 0.357, "highest_NQR_line_MHz": 0.076}, "Ti1": {"Vzz_1e21_V_per_m2": 8.7, "asymmetry": 0.65, "Vzz_axis": "at 26° to its shortest bond (to O)", "isotope": "49Ti", "quadrupole_coupling_size_MHz": 52.0, "highest_NQR_line_MHz": 10.6}, "Ti2": {"Vzz_1e21_V_per_m2": -0.69, "asymmetry": 0.22, "Vzz_axis": "at 45° to its shortest bond (to O)", "isotope": "49Ti", "quadrupole_coupling_size_MHz": 4.15, "highest_NQR_line_MHz": 0.885}, "Si": {"Vzz_1e21_V_per_m2": 0.114, "asymmetry": 0.04}, "P1": {"Vzz_1e21_V_per_m2": 4.2, "asymmetry": 0.71}, "P2": {"Vzz_1e21_V_per_m2": 4.13, "asymmetry": 0.79}, "P3": {"Vzz_1e21_V_per_m2": 4.02, "asymmetry": 0.52}, "O1": {"Vzz_1e21_V_per_m2": 9.98, "asymmetry": 0.0, "isotope": "17O", "quadrupole_coupling_size_MHz": 6.18, "highest_NQR_line_MHz": 1.85}, "O2": {"Vzz_1e21_V_per_m2": 9.28, "asymmetry": 0.2, "isotope": "17O", "quadrupole_coupling_size_MHz": 5.75, "highest_NQR_line_MHz": 1.71}, "O3": {"Vzz_1e21_V_per_m2": 9.67, "asymmetry": 0.03, "isotope": "17O", "quadrupole_coupling_size_MHz": 5.98, "highest_NQR_line_MHz": 1.79}, "O4": {"Vzz_1e21_V_per_m2": 11.8, "asymmetry": 0.28, "isotope": "17O", "quadrupole_coupling_size_MHz": 7.3, "highest_NQR_line_MHz": 2.16}, "O5": {"Vzz_1e21_V_per_m2": 9.13, "asymmetry": 0.08, "isotope": "17O", "quadrupole_coupling_size_MHz": 5.65, "highest_NQR_line_MHz": 1.69}, "O6": {"Vzz_1e21_V_per_m2": 11.8, "asymmetry": 0.29, "isotope": "17O", "quadrupole_coupling_size_MHz": 7.29, "highest_NQR_line_MHz": 2.15}, "O7": {"Vzz_1e21_V_per_m2": 9.21, "asymmetry": 0.15, "isotope": "17O", "quadrupole_coupling_size_MHz": 5.7, "highest_NQR_line_MHz": 1.7}, "O8": {"Vzz_1e21_V_per_m2": 9.66, "asymmetry": 0.04, "isotope": "17O", "quadrupole_coupling_size_MHz": 5.98, "highest_NQR_line_MHz": 1.79}, "O9": {"Vzz_1e21_V_per_m2": 9.27, "asymmetry": 0.19, "isotope": "17O", "quadrupole_coupling_size_MHz": 5.74, "highest_NQR_line_MHz": 1.71}, "O10": {"Vzz_1e21_V_per_m2": 9.67, "asymmetry": 0.04, "isotope": "17O", "quadrupole_coupling_size_MHz": 5.99, "highest_NQR_line_MHz": 1.8}, "O11": {"Vzz_1e21_V_per_m2": 9.29, "asymmetry": 0.18, "isotope": "17O", "quadrupole_coupling_size_MHz": 5.75, "highest_NQR_line_MHz": 1.71}, "O12": {"Vzz_1e21_V_per_m2": 11.8, "asymmetry": 0.28, "isotope": "17O", "quadrupole_coupling_size_MHz": 7.3, "highest_NQR_line_MHz": 2.16}, "O13": {"Vzz_1e21_V_per_m2": 9.3, "asymmetry": 0.08, "isotope": "17O", "quadrupole_coupling_size_MHz": 5.76, "highest_NQR_line_MHz": 1.72}}}, "ground_state": {"method": "r²SCAN+U", "program": "dft", "energy_above_hull_meV_per_atom": 0, "magnetic_order": "ferromagnetic", "kind_of_order_is_decided_in_this_method": false}, "notes_on_the_results": {"notes": ["The remaining notes are on the crystal's structure and ground state.", "The crystal's relaxation began in space group P-31c with 74 atoms in the primitive cell, and didn't keep that symmetry.", "The magnetic order is undecided, since the lowest states are too close to rank with confidence.", "The electrons with a U may settle in several states, and this is the lowest that a search found in this cell."]}, "run_times": {"this_property": ["r²SCAN+U single point with electric field gradients (148 atoms, 24 k-points, spin-polarised): 12 min on 32 vCPUs (Intel Xeon)."]}}